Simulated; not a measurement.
{"formula": "LaAlGe", "space_group": "I4_1md", "property": "dilute substitutional solute", "of": {"solute": "P"}, "method": {"name": "r²SCAN supercell, relaxed in a fixed cell and corrected for its strain", "program": "dft", "known_error": "In pure non-magnetic metals, plain r²SCAN missed 22 measured heats of solution by 0.13 eV on average and up to 0.5, 32 changes of volume by 0.6 Å³ and up to 3.8, with transition metals' the worst, and 18 bindings with a vacancy by 0.07 eV and up to 0.2, and all three heats at saturation were 0.3 to 0.7 eV too high; no compound was checked."}, "notes": ["One atom of P took the place of one of Ge or Al or La in a supercell of 54 atoms that repeats every 11.9 Å, and the atoms were relaxed in the fixed cell. Each of three unlike sites was calculated."], "values": {"replaces": "Ge", "heat_of_solution_from_its_element_eV": -1.47, "chemical_potential_of_the_replaced_atom_for_that_heat_from_its_element_eV": -1.18, "heat_of_solution_at_saturation_eV": 0.95, "change_of_volume_Å3_per_solute_atom": -4.6}, "structure": {"cell": {"a": 4.377, "c": 14.759}, "sites": [["La", "4a", 0, 0, 0], ["Al", "4a", 0, 0, 0.4167], ["Ge", "4a", 0, 0, 0.5837]], "relaxed_in": "r²SCAN", "starting_structure": "a measured one from the Crystallography Open Database"}, "ground_state": {"method": "r²SCAN", "program": "dft", "energy_above_hull_meV_per_atom": 0, "magnetic_order": "none"}, "notes_on_the_results": {"notes": ["Its heat of solution on Ge is −1.47 eV, counted from black P (space group Cmce; measured enthalpies usually start from red P or else from white P, which lies higher), so dissolving it gives off heat. That is for the growth of the host that favours the solute most, with a chemical potential, counted from the element at 0 K, of −1.18 eV for Ge, in equilibrium with solid La₃Al₂Ge₂ from our own calculations and solid LaAl₂ from the Materials Project. The heat would be −0.26 eV on Al and 1.48 eV on La, in the growth that favours each. So those differences needn't be site preferences. The P prefers the site of Ge to that of Al by 1.34 eV where the host is grown poorest in Ge, the site of Ge to that of Al by 0.75 eV where it is poorest in Al, and the site of Ge to that of Al by 0.89 eV where it is poorest in La. At saturation the heat on Ge is 0.95 eV, with chemical potentials, counted from the elements at 0 K, of −1.57 eV for P and −0.34 eV for Ge, in equilibrium with elemental Al and solid LaP from the Materials Project. The higher the heat at saturation, the less dissolves.", "With the P on Ge, relaxing moves the nearest atoms: 3 Al by 0.03 Å inwards. The P stays on the site, and as nearest neighbours has 3 Al at 2.42 to 2.48 Å. By the cell's stress and the host's bulk modulus, each atom of P would shrink the crystal by 4.6 Å³, or 19% of a mean atom's volume. This state has no moments, and no run started with one on the solute.", "On Al the P would change the volume by +1.2 Å³, and has 3 Ge at 2.40 to 2.69 Å. On La it would change the volume by −0.3 Å³, ends 1.54 Å off the site, and has 2 Al at 2.38 Å.", "No site between the atoms was calculated. Each cell was relaxed again after the P had been pushed 0.3 Å off its place, so that no symmetry could hold it. That gained no more than 0.02 eV. A lower form may still have been missed. Zero-point motion and the entropy of vibrations are left out."]}, "run_times": {"this_property": ["Choice of a supercell: 2 s on 16 vCPUs (AMD EPYC).", "r²SCAN single point, 3 runs (6 atoms, 1,125 k-points): 16 to 19 s each on 4 vCPUs (AMD EPYC), summing to 51 s.", "r²SCAN single point, 3 runs (54 atoms, 5×5×5 k-mesh): 94 s to 1.9 min each on 16 vCPUs (AMD EPYC), summing to 5.2 min.", "r²SCAN relaxation in a fixed cell, 9 runs (54 atoms, 16 k-points): from 27 s (4 steps) to 92 s (12 steps) on 16 vCPUs (AMD EPYC), summing to 8.3 min.", "Together these used 3.7 vCPU-hours.", "Its runs, timed or not, include those on the perfect crystal, but not any shared ones behind its elements' energies and its competing phases."]}}